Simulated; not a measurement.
{"formula": "Ti3Te4", "space_group": "C2/m", "property": "a calculation that gave no result", "of": {"calculation": "magnetocrystalline anisotropy", "settings": {"functional": "r2SCAN", "self-consistent": false}}, "method": {"name": "magnetocrystalline anisotropy, for the crystal as relaxed in r²SCAN+rVV10", "program": "dft"}, "notes": ["The remaining notes are on the crystal's structure and ground state.", "r²SCAN+rVV10 can give a metal moments that are too large, or that the real one lacks, and can choose the wrong order."], "structure": {"cell": {"a": 14.508, "b": 3.856, "c": 6.979, "beta": 117.91}, "sites": [["Ti", "2a", 0, 0, 0], ["Ti", "4i", 0.2506, 0, 0.2981], ["Te", "4i", 0.1092, 0, 0.4517], ["Te", "4i", 0.3634, 0, 0.0308]], "relaxed_in": "r²SCAN+rVV10", "starting_structure": "a calculated one from the Materials Project"}, "ground_state": {"method": "r²SCAN+rVV10", "program": "dft", "energy_above_hull_meV_per_atom": 0, "magnetic_order": "ferrimagnetic"}, "notes_on_the_results": {"notes": ["The anisotropy is not settled, since the spins' response to spin–orbit coupling comes out unstable. An unstable response may be the method's fault, or the calculated collinear order may be no minimum.", "The remaining notes are on the crystal's structure and ground state.", "Spin–orbit coupling takes the ground state's density of states at the Fermi level from 0.54 to 0.69 per eV per atom."]}, "run_times": {"this_calculation": ["r²SCAN single point with force-theorem magnetic anisotropy, stopped by an error, 3 runs (7 atoms, 240 k-points, spin-polarised): 56 s to 2.5 min each on 16 vCPUs, summing to 4.8 min."]}}